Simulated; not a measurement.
{"formula": "Nb4SnC2Te", "space_group": "P-6m2", "property": "Mössbauer parameters", "of": {"nucleus": "119Sn"}, "method": {"name": "r²SCAN", "program": "dft", "known_error": "In our tests its isomer shifts missed 27 measured ones by 0.12 mm/s on average, and its splittings were typically a quarter off, and too large for tin(II)."}, "notes": ["The parameters are for atoms at rest. Velocities are for the γ ray of 23.87 keV. The splitting has the sign of eQVzz, for the excited level's tabulated quadrupole moment Q of −132 mb (Stone, IAEA, INDC(NDS)-0833, 2021).", "The isomer shift is against CaSnO₃ or SnO₂, from the density at the nucleus by a straight line that is fitted to the measured shifts of 27 sites. How well it ranks similar crystals hasn't been tested.", "Spin–orbit coupling is left out, which can move the gradients at and beside Sn and Te. In our tests it moved some heavy elements' by next to nothing, and Bi's in Bi₂Se₃ by over half."], "values": {"sites": {"Sn": {"isomer_shift_mm_per_s": 1.99, "quadrupole_splitting_mm_per_s": 2.23, "Vzz_1e21_V_per_m2": -26.9, "asymmetry": 0, "Vzz_axis": "along c"}}}, "structure": {"cell": {"a": 3.383, "c": 13.088}, "sites": [["Nb", "2g", 0, 0, 0.3346], ["Nb", "2h", "1/3", "2/3", 0.1726], ["Sn", "1a", 0, 0, 0], ["C", "2i", "2/3", "1/3", 0.2543], ["Te", "1d", "1/3", "2/3", 0.5]], "relaxed_in": "r²SCAN", "starting_structure": "a calculated one from the Open Quantum Materials Database"}, "ground_state": {"method": "r²SCAN", "program": "dft", "energy_above_hull_meV_per_atom": 100, "magnetic_order": "none"}, "notes_on_the_results": {"notes": ["By Löwdin's projections, Sn's valence shell holds 1.39 s and 2.78 p electrons, of which the p orbital along the axis of Vzz holds 1.15 electrons, and the two across it 0.82 each on average. These counts move charge from anions to cations, so they compare only between sites with like neighbours, and to about 0.03 electron. In our tests such counts followed large changes of a gradient, but not always those of about 10%. In a few test crystals an s electron was worth about +3.6 mm/s of shift, and a p electron −0.4."]}, "run_times": {"this_property": ["r²SCAN single point with electric field gradients (8 atoms, 4,032 k-points): 15 s on 16 vCPUs (AMD EPYC).", "r²SCAN single point with electric field gradients (8 atoms, 1,805 k-points): 30 s on 4 vCPUs (AMD EPYC).", "r²SCAN single point (8 atoms, 900 k-points): 23 s on 4 vCPUs (AMD EPYC).", "Together these used 7.5 vCPU-minutes."]}}